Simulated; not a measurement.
{"formula": "CsCl", "space_group": "Pm-3m", "property": "relaxed structure and ground state", "method": {"name": "HSEsol", "program": "dft", "in_general": "The crystal is relaxed with density functional theory in a plane-wave PAW code, using HSEsol, a hybrid of PBEsol with a quarter of exact exchange at short range, with spin. DFT starts from a learned potential's guess (PET-MAD or PET-OMat) where that lies near the starting structure, and from the starting structure too where the guess goes far. A few collinear magnetic orders are tried wherever a moment survives, and the relaxation keeps the starting symmetry unless such an order lowers it. All this is at 0 K, for perfectly ordered crystals, without zero-point energy, spin–orbit coupling, a Hubbard U or long-range dispersion forces. Here r²SCAN relaxes each crystal first and searches its magnetic orders. HSEsol then relaxes it again on a coarser k-mesh, and its energy is corrected to the usual mesh by the change that r²SCAN shows between the two. In HSE06, where we tested it, that leaves an error of about 2 meV per atom in an insulator, and up to 20 in a metal. Where both functionals give a crystal no moments and a gap of over 0.15 eV, and r²SCAN shows that the coarser mesh displaces its structure, that is corrected in the same way.", "caveats": ["HSEsol keeps HSE06's screening length, which HSE06's authors chose partly by its agreement with 13 solids' measured band gaps, and this crystal may have been among them."]}, "structure": {"cell": {"a": 4.073}, "sites": [["Cs", "1a", 0, 0, 0], ["Cl", "1b", 0.5, 0.5, 0.5]], "relaxed_in": "HSEsol", "starting_structure": "a measured one from the Crystallography Open Database", "before_relaxation": {"space_group": "Pm-3m", "cell": {"a": 4.115}, "sites": [["Cs", "1a", 0, 0, 0], ["Cl", "1b", 0.5, 0.5, 0.5]]}}, "values": {"volume_Å3_per_atom": 33.79, "density_g_per_cm3": 4.14, "formation_energy_eV_per_atom": -2.102, "band_gap_eV": 6.53, "least_direct_gap_eV": 6.53, "magnetic_order": "none"}, "measured": ["Measured at an unlisted temperature: a = 4.123 Å (Wyckoff, Crystal Structures, volume 1, 1963; COD 9008789). The relaxed volume is 3.6% smaller.", "The calculation began from the structure of COD 9009743 (the Crystallography Open Database).", "That cell is probably in kX units, and so 0.2% too short, which makes its volume 0.6% too small."], "notes_on_the_results": {"notes": ["Relaxed CsCl: space group Pm-3m, 2 atoms in the primitive cell, 33.79 Å³ per atom, 4.14 g/cm³", "Neighbours: Cs has 8 Cl at 3.53 Å [CsCl₈ cube]. Cl has 8 Cs at 3.53 Å.", "Formation energy: −2.102 eV per atom, from bcc Cs (space group Im-3m) and Cl₂ molecules.", "Magnetism: no moments.", "r²SCAN had relaxed the crystal to 35.49 Å³ per atom.", "Band gap (HSEsol): 6.53 eV, direct, at Γ. On this structure r²SCAN's gap is 5.86 eV, and direct."]}, "run_times": {"this_calculation": ["r²SCAN single point, 3 runs (2 atoms): from 1 s (54 k-points) to 4 s (9×9×9 k-mesh) on 4 vCPUs (Intel Xeon), summing to 8 s.", "r²SCAN relaxation, 2 runs (2 atoms): 2 s (128 k-points, 4 steps) and 3 s (9×9×9 k-mesh, 2 steps) on 4 vCPUs (Intel Xeon 6975P-C).", "HSEsol relaxation (2 atoms, 54 k-points, 5 steps): 9 s on 16 vCPUs (Intel Xeon).", "r²SCAN single point with band energies, 2 runs (2 atoms, 128 k-points): 1 s (bands at 2 k-points) and 6 s (bands at 48 k-points) on 4 vCPUs (Intel Xeon).", "HSEsol single point with band energies (2 atoms, 5×5×5 k-mesh, bands at 3 k-points): 14 s on 16 vCPUs (Intel Xeon).", "Together these used 7.5 vCPU-minutes."]}}